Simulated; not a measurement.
{"formula": "YCoP", "space_group": "P6_3/mmc", "property": "magnetic ground state among collinear orders", "method": {"name": "r²SCAN", "program": "dft", "known_error": "On metals of V to Ni other than oxides and halides in our tests, it told rightly whether a magnet has a net moment or is an antiferromagnet in 82 of 96, made strong magnets' net moments 14% too large on average, and gave moments to 13 of 22 that have no magnetic order. Its competing phases and elements may have used any of our builds. Put on one zero, their energies agreed within 0.13 meV per atom in nine of ten, but about one magnetic run in fifty ended in another state."}, "notes": ["The moments are spins alone, and a site's is that within a sphere whose radius is about 0.4 of its atom's shortest bond.", "r²SCAN puts the magnetic metals Cr, Fe and Co too low in energy beside many of their compounds, so one that has been made can seem unstable, most of all where that element is among its competing phases.", "Plain r²SCAN's moments in the antiferromagnetic metals that we tested were about right where the measured ones are large, but 1 to 2 μB too high where those are about 2 μB or less. Plain r²SCAN also gives moments, small or large, to many metals that have no magnetic order."], "caution": "Some of these results are doubtful; see the notes after them.", "structure": {"cell": {"a": 3.79, "c": 8.136}, "sites": [["Y", "2a", 0, 0, 0], ["Co", "2c", "1/3", "2/3", 0.25], ["P", "2d", "1/3", "2/3", 0.75]], "relaxed_in": "r²SCAN", "starting_structure": "a calculated one from the Alexandria database"}, "values": {"magnetic_order": "antiferromagnetic", "kind_of_order_is_decided_in_this_method": true, "net_moment_μB_per_formula_unit": 0.0, "site_moments_μB": {"Co": [0.66, -0.66]}, "list_of_orders": [{"order": "the ground state's order (spins opposed in none of the Co–Co pairs at 3.80 Å and all at 4.59 Å)", "energy_meV_per_magnetic_atom": -4.0}, {"order": "parallel spins", "energy_meV_per_magnetic_atom": 0}, {"order": "spins opposed in none of the Co–Co pairs at 3.80 Å and half at 4.59 Å", "energy_meV_per_magnetic_atom": 1.3}, {"order": "spins opposed in 2/3 of the Co–Co pairs at 3.80 Å and 2/3 at 4.59 Å (0.4 μB on Co)", "energy_meV_per_magnetic_atom": 10.8}]}, "ground_state": {"method": "r²SCAN", "program": "dft", "energy_above_hull_meV_per_atom": 165}, "notes_on_the_results": {"notes": ["By their coarse meshes of k-points, the list's energies can be several meV off.", "Spins are parallel out to 3.79 Å, and opposed in all of the Co–Co pairs at 4.62 Å and in all at 5.97 Å. The spins form alternating (001) layers, 4.1 Å apart.", "This is the lowest state found from nine collinear starts. The list's distances and energies, per Co, are from rougher runs with fewer k-points, on the structure relaxed from parallel spins. With the two compared states relaxed and with the full k-points, this state lies 5.4 meV per Co below parallel spins. The list leaves out the state without moments, which lies at +23."]}}